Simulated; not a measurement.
{"formula": "Ag2CO3", "space_group": "P2_1/m", "property": "phonon spectrum", "method": {"name": "harmonic phonons by finite displacements in r²SCAN", "program": "The DFT code for the forces and phonopy 4.13 for the interpolation, with our own scripts for the force constants and sums", "known_error": "In our tests of r²SCAN on insulators without moments, the highest optical frequency at Γ, without any longitudinal shift, was typically 1.3% from the measured one (91 crystals) and the entropy at 298 K 1.2% (62), with nine in ten within about 6 and 4%, but one soft polar mode was 30% too low."}, "notes": ["The force constants are from frozen waves at 10 distinct wavevectors, on a superlattice that is at least 9 Å across.", "The LO–TO splitting is from Born charges and ε∞ found by perturbation theory with r²SCAN.", "On a superlattice under 10 Å across the displacements may be off by 5% or more, since it has few of the long waves on which they rest.", "The sums over the modes are given whether or not the crystal survives to each temperature, and leave out anharmonicity and thermal expansion.", "An instability between the calculated wavevectors could be missed, as could a weak one to a uniform strain.", "The Debye temperature is that of a Debye spectrum with the same mean frequency, and can lie far from the usual one, which rests on the sound waves.", "The dispersion's lines are in the reciprocal axes of the conventional cell, and run from Γ up to the wave that doubles the primitive cell. A point with * is interpolated, which is least sure for the lowest branches, and can make a real mode imaginary. At ζ = 0 the longitudinal modes have their shift for that direction. On a superlattice under 10 Å across, a low mode with * can be off by half or more, as one was in our test of HfVGe.", "Wavevectors q are in the reciprocal axes of the conventional cell.", "The remaining notes are on the crystal's structure and ground state.", "r²SCAN puts Cu's and Ag's filled d levels too high, so such a compound's gap is typically 0.8 to 1.5 eV too narrow, and can close."], "structure": {"cell": {"a": 3.181, "b": 9.642, "c": 4.904, "beta": 93.62}, "sites": [["Ag", "4f", 0.236, 0.0716, 0.2007], ["C", "2e", 0.797, 0.25, 0.7148], ["O", "2e", 0.9738, 0.25, 0.9603], ["O", "4f", 0.2906, 0.6348, 0.4068]], "relaxed_in": "r²SCAN", "starting_structure": "a measured one from the Crystallography Open Database"}, "values": {"has_imaginary_modes": false, "highest_frequency_cm-1": 1514, "optical_frequencies_at_gamma_cm-1": [17, 50, 53, 62, 68, 75, 89, 108, 124, 124, 128, 132, 138, 146, 146, 206, 249, 276, 290, 292, 326, 715, 718, 729, 729, 787, 787, 1086, 1087, 1340, 1363, 1408, 1514], "frequencies_at_zone_boundary_cm-1": {"q = (0, 1/2, 0)": [14, 14, 36, 36, 58, 58, 66, 66, 84, 84, 117, 117, 125, 125, 137, 137, 149, 149, 199, 199, 308, 308, 321, 321, 720, 720, 725, 725, 787, 787, 1086, 1086, 1350, 1350, 1506, 1506], "q = (0, 1/2, 1/2)": [27, 27, 48, 48, 52, 52, 86, 86, 94, 94, 109, 109, 131, 131, 137, 137, 150, 150, 256, 256, 290, 290, 302, 302, 721, 721, 724, 724, 786, 786, 1085, 1085, 1386, 1386, 1445, 1445], "q = (0, 0, 1/2)": [29, 30, 48, 50, 53, 53, 68, 75, 78, 97, 129, 131, 135, 135, 138, 142, 142, 152, 249, 259, 263, 266, 317, 326, 716, 721, 726, 726, 786, 786, 1082, 1089, 1393, 1398, 1416, 1460], "q = (1/2, 0, 1/2)": [37, 43, 44, 48, 50, 84, 84, 84, 97, 125, 131, 137, 165, 166, 174, 188, 201, 212, 226, 249, 256, 277, 286, 318, 716, 717, 726, 729, 812, 812, 1084, 1085, 1343, 1355, 1391, 1403], "q = (1/2, 1/2, 1/2)": [43, 43, 48, 48, 74, 74, 84, 84, 112, 112, 139, 139, 165, 165, 184, 184, 201, 201, 212, 212, 284, 284, 304, 304, 720, 720, 724, 724, 812, 812, 1084, 1084, 1348, 1348, 1398, 1398], "q = (1/2, 0, 0)": [44, 50, 56, 62, 64, 74, 75, 77, 126, 126, 128, 142, 157, 166, 182, 187, 203, 215, 239, 240, 260, 271, 311, 326, 717, 718, 723, 727, 812, 812, 1080, 1087, 1332, 1344, 1391, 1395], "q = (1/2, 1/2, 0)": [46, 46, 59, 59, 75, 75, 93, 93, 109, 109, 133, 133, 160, 160, 172, 172, 218, 218, 243, 243, 279, 279, 308, 308, 721, 721, 722, 722, 812, 812, 1083, 1083, 1338, 1338, 1393, 1393]}, "dispersion_cm-1": {"(ζ, 0, 0)": {"ζ = 0": [0, 0, 0, 17, 50, 53, 62, 75, 89, 108, 124, 124, 127, 128, 132, 140, 146, 146, 206, 257, 276, 290, 292, 326, 715, 718, 729, 729, 787, 792, 1086, 1087, 1357, 1363, 1408, 1514], "ζ = 1/4*": [30, 41, 45, 49, 54, 70, 75, 90, 96, 123, 130, 131, 144, 149, 165, 167, 172, 182, 217, 255, 258, 275, 306, 326, 716, 718, 726, 728, 801, 803, 1082, 1087, 1344, 1355, 1395, 1448], "ζ = 1/2": [44, 50, 56, 62, 64, 74, 75, 77, 126, 126, 128, 142, 157, 166, 182, 187, 203, 215, 239, 240, 260, 271, 311, 326, 717, 718, 723, 727, 812, 812, 1080, 1087, 1332, 1344, 1391, 1395]}, "(0, ζ, 0)": {"ζ = 0": [0, 0, 0, 19, 53, 57, 62, 68, 75, 89, 108, 124, 124, 128, 132, 138, 146, 146, 206, 249, 281, 290, 326, 333, 715, 718, 729, 729, 787, 787, 1086, 1087, 1340, 1363, 1497, 1514], "ζ = 1/4*": [7, 18, 19, 42, 48, 57, 61, 68, 76, 97, 102, 124, 127, 128, 133, 136, 145, 149, 197, 228, 291, 304, 322, 330, 716, 719, 727, 727, 787, 787, 1086, 1086, 1343, 1359, 1500, 1512], "ζ = 1/2": [14, 14, 36, 36, 58, 58, 66, 66, 84, 84, 117, 117, 125, 125, 137, 137, 149, 149, 199, 199, 308, 308, 321, 321, 720, 720, 725, 725, 787, 787, 1086, 1086, 1350, 1350, 1506, 1506]}, "(0, 0, ζ)": {"ζ = 0": [0, 0, 0, 17, 50, 53, 62, 70, 75, 89, 124, 124, 126, 128, 132, 139, 146, 146, 206, 276, 290, 292, 294, 326, 716, 718, 729, 729, 787, 787, 1086, 1087, 1363, 1398, 1408, 1514], "ζ = 1/4*": [22, 24, 36, 47, 51, 60, 63, 75, 84, 91, 102, 130, 131, 136, 137, 139, 143, 160, 220, 260, 275, 287, 310, 325, 714, 721, 727, 728, 786, 787, 1084, 1088, 1377, 1399, 1410, 1487], "ζ = 1/2": [29, 30, 48, 50, 53, 53, 68, 75, 78, 97, 129, 131, 135, 135, 138, 142, 142, 152, 249, 259, 263, 266, 317, 326, 716, 721, 726, 726, 786, 786, 1082, 1089, 1393, 1398, 1416, 1460]}}, "density_of_states": {"bin_width_cm-1": 100, "percent_of_modes": [24, 25, 13, 5, 0, 0, 0, 14, 3, 0, 6, 0, 0, 7, 4, 0]}, "mean_frequency_cm-1": 438, "mean_frequency_by_element_cm-1": {"Ag": 96, "C": 966, "O": 490}, "debye_temperature_of_the_mean_frequency_K": 840, "widest_gap_cm-1": 380, "branch_groups": [{"branches": 24, "range_cm-1": [0, 333], "kinetic_energy_percent": {"Ag": 50, "O": 45}}, {"branches": 4, "range_cm-1": [713, 730], "kinetic_energy_percent": {"O": 93}}, {"branches": 2, "range_cm-1": [786, 812], "kinetic_energy_percent": {"C": 80, "O": 20}}, {"branches": 2, "range_cm-1": [1080, 1090], "kinetic_energy_percent": {"O": 99}}, {"branches": 4, "range_cm-1": [1332, 1514], "kinetic_energy_percent": {"C": 73, "O": 27}}], "zero_point_energy_meV_per_atom": 81.4, "vibrational_free_energy_meV_per_atom": {"50 K": 81, "100 K": 77, "200 K": 60, "298 K": 36, "600 K": -71, "1000 K": -265}, "vibrational_entropy_J_per_K_mol_atoms": {"50 K": 4.5, "100 K": 10.8, "200 K": 20.2, "298 K": 26.8, "600 K": 40.5, "1000 K": 52.1}, "isochoric_heat_capacity_J_per_K_mol_atoms": {"50 K": 6.6, "100 K": 11.5, "200 K": 15.4, "298 K": 17.7, "600 K": 21.6, "1000 K": 23.5}, "isochoric_specific_heat_at_298_K_J_per_g_K": 0.384, "mean_on_site_force_constant_N_per_m": {"Ag": 88, "C": 815, "O": 372}, "rms_displacement_along_one_axis_at_298_K_Å": {"Ag": 0.149, "C": 0.112, "O": 0.134}, "rms_displacement_along_one_axis_at_0_K_Å": {"Ag": 0.049, "C": 0.055, "O": 0.067}, "rms_displacement_by_axis_at_298_K_Å": {"Ag": {"a": 0.18, "b": 0.127, "c": 0.137}, "C": {"a": 0.12, "b": 0.1, "c": 0.115}, "O": {"a": 0.161, "b": 0.109, "c": 0.132}}}, "measured": ["The measured heat capacity is 18.72 J/(K·mol of atoms), at 298 K, from a thermochemical table (quoted by the CRC Handbook of Chemistry and Physics, 2000).", "The measured standard entropy is 27.9 J/(K·mol of atoms), at 298 K, from a thermochemical table (quoted by the CRC Handbook of Chemistry and Physics, 2000).", "A measured heat capacity is at constant pressure, and so tends to lie above one at constant volume. It also includes any share of the spins and of the conduction electrons.", "A measured entropy includes any share of the spins and of the conduction electrons, and what expansion adds, which a value at a fixed volume leaves out.", "Measured: heat capacity 26.677 cal/(mol K) (298 K).", "Measured: heat capacity 18.7 J/(K·mol of atoms) (298 K).", "Measured: heat capacity 18.71 J/(K·mol of atoms) (298 K).", "Measured: standard entropy 167.4 J/(mol K) (298 K).", "Measured: standard entropy 27.9 J/(K·mol of atoms) (298 K)."], "ground_state": {"method": "r²SCAN", "program": "dft", "energy_above_hull_meV_per_atom": 0, "magnetic_order": "none"}, "notes_on_the_results": {"notes": ["The optical frequencies at Γ are without the shift of the longitudinal modes, which takes none above the highest.", "The zone's boundary is listed only where a wave doubles the cell. The softest mode there has 86% of its kinetic energy on Ag and 12% on O, and moves the atoms mostly along a. Ag moves furthest."]}, "run_times": {"this_property": ["r²SCAN single point, 128 runs: from 11 s (12 atoms, 512 k-points) to 2.5 min (48 atoms, 128 k-points) on 16 vCPUs, summing to 2.3 h.", "r²SCAN DFPT permittivity and Born charges with their ground state (12 atoms, 96 k-points, 384-point k-mesh for the field's response in a reduced basis): 3.0 min on 16 vCPUs (AMD EPYC).", "phonopy, phonon spectrum and thermal properties from given force constants (12 atoms): 4 s on 4 vCPUs (AMD EPYC).", "phonopy, phonon density of states from given force constants (12 atoms): 2 s on 4 vCPUs (AMD EPYC).", "phonopy, phonon dispersion from given force constants (12 atoms): 2 s on 4 vCPUs (AMD EPYC).", "Together these used 38 vCPU-hours."]}}